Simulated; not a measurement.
{"formula": "Sr2MnS3", "space_group": "Pnma", "property": "phonon spectrum", "method": {"name": "harmonic phonons by finite displacements in r²SCAN", "program": "The DFT code for the forces and phonopy 4.13 for the interpolation, with our own scripts for the force constants and sums", "known_error": "In our tests of r²SCAN on magnetic insulators, mostly with a U, the highest optical frequency at Γ, without any longitudinal shift, was typically 1% from the measured one and at worst 35% (17 crystals), and the entropy, which lacks the spins' part, up to 22% too low (4)."}, "notes": ["The force constants are from frozen waves at 8 distinct wavevectors, on a superlattice that is at least 8 Å across.", "Its magnetic state has less symmetry than its space group, as has any distortion that comes with it, which can split modes, and where it makes two kinds of one named point, the softer is listed.", "The LO–TO splitting is from Born charges and ε∞ found by perturbation theory with PBEsol+U, on the crystal as relaxed in PBEsol+U, with a U of 3.9 eV on Mn, so the longitudinal modes and the highest frequency are less sure than the rest.", "On a superlattice under 10 Å across the displacements may be off by 5% or more, since it has few of the long waves on which they rest.", "The sums over the modes are given whether or not the crystal survives to each temperature, and leave out anharmonicity, thermal expansion and the spins' part.", "An instability between the calculated wavevectors could be missed, as could a weak one to a uniform strain.", "The Debye temperature is that of a Debye spectrum with the same mean frequency, and can lie far from the usual one, which rests on the sound waves.", "The dispersion's lines are in the reciprocal axes of the conventional cell, and run from Γ up to the wave that doubles the primitive cell. A point with * is interpolated, which is least sure for the lowest branches, and can make a real mode imaginary. At ζ = 0 the longitudinal modes have their shift for that direction. On a superlattice under 10 Å across, a low mode with * can be off by half or more, as one was in our test of HfVGe. The moments make some equivalent directions unlike. Each line is only one of those, and its indices don't say which.", "Wavevectors q are in the reciprocal axes of the conventional cell.", "The remaining notes are on the crystal's structure and ground state.", "r²SCAN can choose the wrong magnetic order, or give one to a crystal that really has none."], "caution": "The crystal's structure or ground state is in some doubt; see the notes after the results.", "values": {"has_imaginary_modes": false, "highest_frequency_cm-1": 336, "optical_frequencies_at_gamma_cm-1": [45, 51, 54, 60, 77, 81, 82, 82, 84, 85, 86, 89, 94, 98, 99, 105, 105, 106, 110, 113, 117, 119, 119, 122, 124, 130, 130, 132, 136, 138, 138, 147, 153, 155, 162, 170, 172, 172, 173, 176, 180, 183, 187, 189, 191, 197, 202, 202, 211, 215, 239, 245, 246, 251, 254, 256, 260, 288, 288, 292, 292, 297, 298, 298, 308, 311, 321, 326, 335], "frequencies_at_zone_boundary_cm-1": {"q = (0, 0, 1/2)": [28, 28, 28, 28, 46, 46, 71, 71, 72, 72, 82, 82, 88, 88, 91, 91, 100, 100, 106, 106, 111, 111, 118, 118, 119, 119, 125, 125, 129, 129, 133, 133, 143, 143, 149, 149, 159, 159, 172, 172, 174, 174, 177, 177, 185, 185, 191, 191, 202, 202, 212, 212, 234, 234, 249, 249, 254, 254, 261, 261, 288, 288, 292, 292, 298, 298, 304, 304, 324, 324, 335, 335], "q = (1/2, 0, 0)": [52, 52, 55, 55, 60, 60, 68, 68, 75, 75, 82, 82, 85, 85, 91, 91, 91, 91, 107, 107, 111, 111, 116, 116, 118, 118, 120, 120, 127, 127, 135, 135, 136, 136, 149, 149, 159, 159, 173, 173, 174, 174, 178, 178, 186, 186, 190, 190, 197, 197, 207, 207, 235, 235, 244, 244, 257, 257, 265, 265, 292, 292, 293, 293, 297, 297, 298, 298, 329, 329, 334, 334], "q = (1/2, 0, 1/2)": [52, 52, 55, 55, 56, 56, 66, 66, 82, 82, 84, 84, 84, 84, 89, 89, 94, 94, 102, 102, 108, 108, 116, 116, 117, 117, 118, 118, 132, 132, 134, 134, 140, 140, 148, 148, 156, 156, 173, 173, 174, 174, 178, 178, 186, 186, 190, 190, 197, 197, 207, 207, 235, 235, 243, 243, 259, 259, 262, 262, 291, 291, 292, 292, 298, 298, 299, 299, 330, 330, 334, 334], "q = (0, 1/2, 1/2)": [77, 77, 84, 84, 87, 87, 90, 90, 90, 90, 93, 93, 99, 99, 104, 104, 105, 105, 111, 111, 118, 118, 133, 133, 136, 136, 137, 137, 145, 145, 149, 149, 151, 151, 152, 152, 158, 158, 164, 164, 184, 184, 196, 196, 204, 204, 211, 211, 212, 212, 219, 219, 227, 227, 233, 233, 247, 247, 249, 249, 283, 283, 287, 287, 300, 300, 302, 302, 313, 313, 315, 315], "q = (0, 1/2, 0)": [78, 78, 82, 82, 88, 88, 89, 89, 93, 93, 94, 94, 97, 97, 104, 104, 105, 105, 110, 111, 120, 121, 132, 133, 135, 135, 138, 138, 146, 146, 147, 147, 150, 150, 155, 155, 158, 158, 162, 163, 185, 185, 196, 196, 204, 204, 210, 210, 213, 213, 218, 218, 228, 228, 233, 233, 247, 247, 249, 249, 283, 283, 287, 287, 300, 300, 302, 302, 313, 313, 315, 315], "q = (1/2, 1/2, 0)": [80, 80, 80, 80, 90, 90, 90, 90, 95, 95, 95, 95, 100, 100, 100, 100, 113, 113, 113, 113, 120, 120, 120, 120, 136, 136, 136, 136, 150, 150, 150, 150, 152, 152, 152, 152, 158, 158, 158, 158, 190, 190, 191, 191, 209, 209, 209, 209, 220, 220, 220, 220, 224, 224, 225, 225, 249, 249, 249, 249, 285, 285, 285, 285, 301, 301, 302, 302, 312, 312, 312, 312], "q = (1/2, 1/2, 1/2)": [80, 80, 80, 80, 90, 90, 90, 90, 94, 94, 94, 94, 100, 100, 100, 100, 112, 112, 113, 113, 120, 120, 120, 120, 136, 136, 136, 136, 149, 149, 149, 149, 155, 155, 155, 155, 156, 156, 157, 157, 191, 191, 191, 191, 208, 208, 209, 209, 220, 220, 220, 220, 224, 224, 224, 224, 249, 249, 249, 249, 285, 285, 285, 285, 301, 301, 302, 302, 312, 312, 312, 312]}, "dispersion_cm-1": {"(ζ, 0, 0)": {"ζ = 0": [0, 0, 0, 45, 51, 54, 60, 77, 81, 82, 82, 84, 85, 86, 89, 94, 99, 99, 105, 105, 106, 110, 113, 117, 119, 119, 122, 125, 130, 131, 132, 138, 138, 147, 152, 153, 159, 162, 170, 172, 172, 173, 176, 180, 183, 187, 189, 191, 197, 202, 211, 215, 226, 239, 245, 246, 251, 254, 260, 272, 289, 291, 292, 292, 297, 298, 298, 311, 321, 326, 332, 335], "ζ = 1/4*": [27, 30, 45, 54, 55, 56, 61, 71, 76, 77, 79, 84, 85, 87, 92, 96, 99, 99, 100, 106, 111, 113, 114, 116, 117, 117, 119, 119, 129, 129, 132, 138, 140, 144, 146, 152, 156, 162, 172, 172, 173, 173, 175, 182, 184, 187, 189, 191, 197, 199, 209, 211, 230, 237, 243, 247, 254, 256, 260, 269, 291, 292, 292, 293, 296, 298, 298, 305, 325, 328, 333, 336], "ζ = 1/2": [52, 52, 55, 55, 60, 60, 68, 68, 75, 75, 82, 82, 85, 85, 91, 91, 91, 91, 107, 107, 111, 111, 116, 116, 118, 118, 120, 120, 127, 127, 135, 135, 136, 136, 149, 149, 159, 159, 173, 173, 174, 174, 178, 178, 186, 186, 190, 190, 197, 197, 207, 207, 235, 235, 244, 244, 257, 257, 265, 265, 292, 292, 293, 293, 297, 297, 298, 298, 329, 329, 334, 334]}, "(0, ζ, 0)": {"ζ = 0": [0, 0, 0, 45, 51, 54, 60, 77, 81, 82, 82, 84, 85, 86, 89, 94, 98, 99, 105, 105, 106, 110, 113, 117, 119, 121, 122, 125, 130, 131, 132, 136, 138, 138, 147, 153, 155, 162, 170, 172, 172, 173, 176, 180, 183, 189, 191, 197, 202, 202, 211, 215, 228, 239, 245, 246, 251, 254, 256, 260, 288, 289, 292, 297, 298, 298, 308, 311, 321, 326, 334, 335], "ζ = 1/4*": [53, 59, 61, 67, 72, 79, 85, 86, 90, 90, 93, 94, 94, 96, 102, 102, 105, 106, 106, 107, 110, 117, 118, 122, 126, 127, 130, 133, 135, 137, 139, 141, 142, 147, 150, 151, 154, 156, 165, 166, 188, 190, 191, 191, 195, 198, 200, 202, 204, 207, 211, 213, 231, 232, 234, 237, 244, 244, 247, 249, 283, 286, 292, 295, 297, 303, 309, 311, 313, 316, 326, 327], "ζ = 1/2": [78, 78, 82, 82, 88, 88, 89, 89, 93, 93, 94, 94, 97, 97, 104, 104, 105, 105, 110, 111, 120, 121, 132, 133, 135, 135, 138, 138, 146, 146, 147, 147, 150, 150, 155, 155, 158, 158, 162, 163, 185, 185, 196, 196, 204, 204, 210, 210, 213, 213, 218, 218, 228, 228, 233, 233, 247, 247, 249, 249, 283, 283, 287, 287, 300, 300, 302, 302, 313, 313, 315, 315]}, "(0, 0, ζ)": {"ζ = 0": [0, 0, 0, 45, 51, 54, 61, 77, 81, 82, 82, 84, 85, 86, 89, 94, 98, 99, 105, 105, 106, 110, 113, 119, 119, 122, 124, 125, 130, 131, 132, 136, 138, 147, 147, 153, 155, 164, 170, 172, 172, 173, 176, 180, 183, 187, 189, 191, 202, 202, 211, 215, 229, 239, 245, 251, 252, 256, 260, 261, 288, 289, 292, 292, 298, 298, 300, 308, 321, 326, 334, 335], "ζ = 1/4*": [14, 14, 24, 39, 40, 63, 64, 66, 78, 79, 82, 82, 85, 89, 90, 94, 96, 104, 105, 106, 108, 110, 113, 119, 119, 122, 124, 125, 128, 131, 132, 134, 140, 146, 148, 153, 155, 162, 172, 172, 173, 173, 175, 179, 184, 186, 190, 191, 202, 202, 211, 213, 231, 237, 247, 251, 253, 256, 260, 261, 288, 288, 292, 292, 298, 298, 301, 307, 322, 325, 335, 335], "ζ = 1/2": [28, 28, 28, 28, 46, 46, 71, 71, 72, 72, 82, 82, 88, 88, 91, 91, 100, 100, 106, 106, 111, 111, 118, 118, 119, 119, 125, 125, 129, 129, 133, 133, 143, 143, 149, 149, 159, 159, 172, 172, 174, 174, 177, 177, 185, 185, 191, 191, 202, 202, 212, 212, 234, 234, 249, 249, 254, 254, 261, 261, 288, 288, 292, 292, 298, 298, 304, 304, 324, 324, 335, 335]}}, "density_of_states": {"bin_width_cm-1": 20, "percent_of_modes": [0, 1, 2, 6, 13, 10, 11, 10, 4, 8, 7, 5, 6, 0, 7, 6, 3]}, "mean_frequency_cm-1": 173, "mean_frequency_by_element_cm-1": {"Sr": 112, "Mn": 176, "S": 213}, "debye_temperature_of_the_mean_frequency_K": 332, "widest_gap_cm-1": 11, "branch_groups": [{"branches": 60, "range_cm-1": [0, 272], "kinetic_energy_percent": {"S": 45, "Sr": 40, "Mn": 16}}, {"branches": 12, "range_cm-1": [283, 336], "kinetic_energy_percent": {"S": 77, "Mn": 22}}], "zero_point_energy_meV_per_atom": 32.2, "vibrational_free_energy_meV_per_atom": {"50 K": 32, "100 K": 28, "200 K": 9, "298 K": -20, "600 K": -152, "1000 K": -388}, "vibrational_entropy_J_per_K_mol_atoms": {"50 K": 3.2, "100 K": 11.0, "200 K": 24.1, "298 K": 33.1, "600 K": 49.9, "1000 K": 62.5}, "isochoric_heat_capacity_J_per_K_mol_atoms": {"50 K": 7.1, "100 K": 15.4, "200 K": 21.6, "298 K": 23.3, "600 K": 24.5, "1000 K": 24.8}, "isochoric_specific_heat_at_298_K_J_per_g_K": 0.429, "mean_on_site_force_constant_N_per_m": {"Sr": 74, "Mn": 122, "S": 95}, "rms_displacement_along_one_axis_at_298_K_Å": {"Sr": 0.1, "Mn": 0.097, "S": 0.099}, "rms_displacement_along_one_axis_at_0_K_Å": {"Sr": 0.044, "Mn": 0.047, "S": 0.054}, "rms_displacement_by_axis_at_298_K_Å": {"Sr": {"a": 0.103, "b": 0.092, "c": 0.104}, "Mn": {"a": 0.095, "b": 0.094, "c": 0.101}, "S": {"a": 0.099, "b": 0.096, "c": 0.1}}}, "structure": {"cell": {"a": 8.506, "b": 4.123, "c": 16.503}, "sites": [["Sr", "4c", 0.0828, 0.25, 0.2156], ["Sr", "4c", 0.235, 0.25, 0.9576], ["Mn", "4c", 0.1194, 0.25, 0.6315], ["S", "4c", 0.0131, 0.25, 0.4015], ["S", "4c", 0.1789, 0.25, 0.7733], ["S", "4c", 0.3741, 0.25, 0.5726]], "relaxed_in": "r²SCAN", "starting_structure": "a calculated one from the Alexandria database"}, "ground_state": {"method": "r²SCAN", "program": "dft", "energy_above_hull_meV_per_atom": 21, "magnetic_order": "antiferromagnetic"}, "notes_on_the_results": {"notes": ["The optical frequencies at Γ are without the shift of the longitudinal modes, which takes none above the highest.", "The zone's boundary is listed only where a wave doubles the cell. The softest mode there has 55% of its kinetic energy on Sr, 29% on S and 16% on Mn, and moves the atoms mostly along b.", "The forces are those of its calculated antiferromagnetic order at 0 K.", "The remaining notes are on the crystal's structure and ground state.", "Without a U, the gap in r²SCAN of a compound with moments on an open d shell can be several times too narrow."]}, "run_times": {"this_property": ["r²SCAN single point, 163 runs (spin-polarised): from 60 s (48 atoms, 24 k-points) to 4.2 min (96 atoms, 12 k-points) on 16 vCPUs, summing to 6.4 h.", "PBEsol+U single point, 2 runs (48 atoms, spin-polarised): 21 s (8 k-points) and 42 s (48 k-points) on 16 vCPUs (AMD EPYC).", "PBEsol+U relaxation (48 atoms, 8 k-points, spin-polarised, 5 steps): 27 s on 16 vCPUs (AMD EPYC).", "PBEsol+U single point with band energies, 2 runs (48 atoms, 48 k-points, spin-polarised): 42 s (bands at 5 k-points) and 83 s (bands at 34 k-points) on 16 vCPUs (AMD EPYC).", "PBEsol+U DFPT permittivity and Born charges with their ground state (48 atoms, 18 k-points, further k-points of its own for the field's response, spin-polarised): 5.1 min on 16 vCPUs (AMD EPYC).", "phonopy, phonon spectrum and thermal properties from given force constants (24 atoms): 7 s on 4 vCPUs (AMD EPYC).", "phonopy, phonon density of states from given force constants (24 atoms): 3 s on 4 vCPUs (AMD EPYC).", "phonopy, phonon dispersion from given force constants (24 atoms): 2 s on 4 vCPUs (AMD EPYC).", "Together these used 105 vCPU-hours."]}}